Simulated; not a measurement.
{"formula": "Ag2TeS3", "space_group": "Cc", "property": "point defect", "of": {"defect": "Cl on S's site", "site": ["S", "4a", 0.2598, 0.4601, 0.6801]}, "method": {"name": "r²SCAN supercell at one k-point, searched from several starting structures in PBEsol, corrected for its size, and set against HSE06's band edges", "program": "VASP 6.6.1, with our DFT code for the band edges and the permittivity, and pydefect 0.10.1 for the correction"}, "notes": ["The remaining notes are on the crystal's structure and ground state.", "r²SCAN puts Cu's and Ag's filled d levels too high, so such a compound's gap is typically 0.6 to 1.1 eV too narrow, and can close."], "caution": "Some of these results are doubtful; see the notes after them.", "structure": {"cell": {"a": 6.832, "b": 11.562, "c": 7.987, "beta": 115.79}, "sites": [["Ag", "4a", 0, 0.0499, 0], ["Ag", "4a", 0.004, 0.2808, 0.455], ["Te", "4a", 0.0149, 0.3954, 0.9857], ["S", "4a", 0.2308, 0.2287, 0.1007], ["S", "4a", 0.2598, 0.4601, 0.6801], ["S", "4a", 0.281, 0.128, 0.6375]], "relaxed_in": "r²SCAN", "starting_structure": "a measured one from the Crystallography Open Database"}, "values": {"host_band_gap_eV": 2.27, "stable_charges": [1, 0, -1], "transition_levels": [{"charges": "+1/0", "above_valence_band_eV": 1.09, "below_conduction_band_eV": 1.19}, {"charges": "0/-1", "above_valence_band_eV": 1.24, "below_conduction_band_eV": 1.03}], "formation_energy_with_fermi_level_at_valence_band_top_eV": {"+1": -0.34, "0": 0.75, "-1": 1.99}, "formation_energy_with_fermi_level_in_mid_gap_eV": 0.75, "growth_for_these_energies": {"favours_the_defect": "most", "chemical_potentials_from_elements_at_0_K_eV": {"Cl": -1.2, "S": -0.04}, "in_equilibrium_with": ["Cl₂ gas at 1000 K and 1 bar", "elemental Te", "solid Ag₃TeS₃Cl (structure by analogy)"]}, "unpaired_electrons": {"+1": 0, "0": 1, "-1": 0}, "capture_of_a_carrier": {"charge_before": 1, "captures": "electron", "zero_phonon_line_eV": 1.19, "relaxation_energy_eV": 0.59, "mean_phonon_energy_meV": 20, "huang_rhys_factor": 30.0, "classical_barrier_to_nonradiative_capture_eV": 0.15, "emission_peak_if_radiative_eV": 0.59, "emission_width_at_300_K_eV": 0.42}}, "ground_state": {"method": "r²SCAN", "program": "our DFT code", "energy_above_hull_meV_per_atom": 0, "magnetic_order": "none"}, "notes_on_the_results": {"notes": ["Charges from +1 to −1 were calculated, in a supercell of 48 atoms whose images lie 11.4 Å apart. There, at one mean-value k-point, away from Γ, VASP relaxed 13 defect structures with PBEsol, and then, with r²SCAN, the best at each charge that the defect held. A relaxation stops, often at its first step in the second functional, once it is predicted to gain under 4 meV more in the first or 8 meV in the second, and that gain is counted. One that runs out of steps may have up to 50 meV left. The size correction (after Kumagai and Oba) uses a static permittivity of 10.0 to 14.6 by axis. Of three sites it is on the one that is lowest at a charge of +1, by 0.18 and 0.29 eV in PBEsol. Its other charges were started only there, and on another site its levels may differ.", "Aligned by the mean electrostatic potential, HSE06's valence-band top lies 0.47 eV below r²SCAN's, and its conduction-band bottom 0.23 eV above r²SCAN's, whose gap is 1.57 eV with the supercell's settings. These values leave out spin–orbit coupling, which narrows the ground state's gap by 0.04 eV. Unless it is said below, a deep level stays put while those edges move, so its depth changes by that edge's shift.", "At a charge of +1, it has 1 Te at 2.66 Å and 2 Ag at 2.79 to 3.04 Å, where S had 1 Te at 2.40 Å and 3 Ag at 2.58 to 2.80 Å (of which 1 Ag is now 3.36 Å away). At a charge of 0, with one unpaired electron and 57% of the atoms' spin on two Te, it has 3 Ag at 2.69 to 2.91 Å and 1 Te at 3.04 Å, where S had 1 Te at 2.40 Å and 3 Ag at 2.58 to 2.80 Å (of which 1 Ag is now 3.38 Å away), and lies 0.4 Å off the site. At a charge of −1, it has 3 Ag at 2.69 to 2.84 Å and 1 Te at 3.12 Å, where S had 1 Te at 2.40 Å and 3 Ag at 2.58 to 2.80 Å (of which 1 Ag is now 3.42 Å away), and lies 0.6 Å off the site.", "At a charge of +1 the defect can capture an electron from the conduction-band bottom, which frees 1.19 eV. The atoms then move, by 7.3 amu^½ Å in mass-weighted distance, and give 0.59 eV to phonons, so the emission peaks at 0.59 eV. Of that relaxation, 0.08 eV is the correction for the cell's size, mostly for the ions' polarisation beyond it. The motion and its forces are only those within the cell. By the forces that set off that motion, the phonons' mean energy is 20 meV, and so the Huang–Rhys factor is 30. That makes the band 0.26 eV wide at half its height in the cold, and 0.42 eV at 300 K. The two states' parabolas cross 0.15 eV up, which is the classical barrier to capture without light. Any error in HSE06's gap passes into these energies. Stiff modes rule the phonons' mean energy, so the Huang–Rhys factor is a lower bound. The electron is taken from its band's edge, though by this method it first traps itself in this crystal, by perhaps 0.16 eV, which would lower the zero-phonon line by as much. In our tests in GaN, this method's emission peaks were 0.15 to 0.9 eV too low.", "Cl₂ is taken as no richer than at 1000 K and 1 bar, and all else is at 0 K. With the Fermi level less than 0.34 eV above the valence-band top, or less than 0.29 eV below the conduction-band bottom, its energy is below zero, so it would form until it had pushed the Fermi level back.", "The charge 0 is stable by only 0.08 eV, which is within this method's error, so it may not be stable at all. Only the nearest neighbours are listed, so longer bonds may be left out."], "on_the_method": {"known_error": "Twenty donors' levels were 0.15 eV from measured ones on average, but the seven deeper than 0.1 eV were 0.4 off and the worst 1.4; formation energies were 0.5 eV off for Schottky and Frenkel pairs, nearly all in halides, and a like calculation of neutral oxygen vacancies was 0.8 eV off."}}, "run_times": {"this_property": ["Our DFT code, r²SCAN single point (12 atoms, 36 k-points): 12 s on 4 vCPUs (Intel Xeon).", "Our DFT code, HSE06 single point with band energies (12 atoms, 36 k-points, bands at 3 k-points): 1.9 min on 16 vCPUs (Intel Xeon).", "Our DFT code, r²SCAN single point with band energies (12 atoms, 84 k-points, bands at 4 k-points): 25 s on 4 vCPUs (Intel Xeon).", "Our DFT code, r²SCAN DFPT Γ-point phonons, permittivity and Born charges with their ground state (12 atoms, 63 k-points, further k-points of its own for the field's response): 84 s on 16 vCPUs (AMD EPYC).", "pydefect, finite-size charge corrections, 18 runs: 2 to 3 s each on 4 vCPUs (AMD EPYC), summing to 51 s.", "Its runs, timed or not, include those on the perfect crystal, and any on an element, but not those behind its hull of competing phases."]}}